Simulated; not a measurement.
{"formula": "C6H4N10S2Zn", "space_group": "C2/c", "property": "Seebeck coefficient against doping and temperature", "of": {"carriers": "holes"}, "method": {"name": "Boltzmann equation at a constant relaxation time, on HSE06's bands with spin–orbit coupling, as our own script fitted them to its levels and r²SCAN's", "program": "The DFT code and BoltzTraP2 26.3.1", "known_error": "In our only tests with gaps over 1 eV in r²SCAN, on three oxides and TiCoSb, whose gaps reach 2.2 eV, it fell short of all 14 measured coefficients, typically by a third. Our checks add no k-points between the lines that a note describes, so a value can occasionally be off by several times what they show, above all where many bands cross near an edge, as in a supercell."}, "notes": ["Each mass is that of one parabolic band with as many holes and the same conductivity or Seebeck coefficient.", "The values without an axis are for grains of all orientations side by side. In so low a symmetry the axes are the conductivity's principal ones, which are found anew at each doping and temperature.", "While one sign of carrier conducts, the coefficient depends on how the relaxation time changes with energy, and not on its length. The second set of values has scattering in proportion to the density of states, which in doped crystals missed measurements by more, nearly always falling short, and sometimes had the wrong sign.", "Doping only moves the Fermi level in the static crystal's bands, which is crude at 10²¹ per cm³. Phonon drag and polarons are left out, and whether the crystal can be so doped or so heated isn't calculated.", "The remaining notes are on the crystal's structure and ground state.", "The gap in r²SCAN+rVV10 is typically 20 to 30% too narrow, by our tests."], "caution": "Some of these results are doubtful; see the notes after them.", "values": {"net_doping_per_cm3": [1e+18, 1e+19, 1e+20, 1e+21], "seebeck_coefficient_microvolt_per_K": {"300 K": [738, 540, 342, 151], "600 K": [795, 597, 398, 200], "900 K": [817, 619, 420, 220]}, "seebeck_coefficient_with_scattering_by_density_of_states_microvolt_per_K": {"300 K": [706, 507, 309, 119], "600 K": [778, 579, 381, 187], "900 K": [813, 615, 416, 219]}, "seebeck_coefficient_by_axis_microvolt_per_K": {"best conducting": {"300 K": [728, 530, 332, 138], "600 K": [785, 587, 388, 190], "900 K": [810, 612, 413, 213]}, "second": {"300 K": [null, null, null, null], "600 K": [843, 644, 445, 238], "900 K": [840, 641, 442, 237]}, "third": {"300 K": [843, 644, 448, null], "600 K": [null, null, null, null], "900 K": [null, null, null, null]}}, "conductivity_over_relaxation_time_1e18_per_ohm_m_s": {"300 K": [0.0036, 0.036, 0.36, 3.2], "600 K": [0.0026, 0.026, 0.25, 2.3], "900 K": [0.0019, 0.019, 0.19, 1.8]}, "conductivity_over_relaxation_time_by_axis_1e18_per_ohm_m_s": {"best conducting": {"300 K": [0.009, 0.09, 0.89, 7.6], "600 K": [0.0058, 0.058, 0.57, 5.2], "900 K": [0.0043, 0.043, 0.42, 3.9]}, "second": {"300 K": [null, null, null, null], "600 K": [0.0011, 0.011, 0.11, 1.2], "900 K": [0.001, 0.01, 0.1, 0.98]}, "third": {"300 K": [0.00084, 0.0084, 0.085, null], "600 K": [null, null, null, null], "900 K": [null, null, null, null]}}, "fermi_level_below_the_valence_band_top_eV": {"300 K": [-0.17, -0.11, -0.05, 0.02], "600 K": [-0.39, -0.27, -0.15, -0.02], "900 K": [-0.62, -0.44, -0.26, -0.08]}, "conductivity_mass_in_electron_masses": {"300 K": [7.8, 7.8, 7.9, 8.9], "600 K": [11, 11, 11, 12], "900 K": [14, 14, 15, 16]}, "seebeck_mass_in_electron_masses": {"300 K": [6.7, 6.6, 6.6, 6.2], "600 K": [5.2, 5.2, 5.1, 4.8], "900 K": [4.1, 4.1, 4.1, 3.8]}, "highest_power_factor_over_relaxation_time_1e10_W_per_m_K2_s": {"300 K": 7.4, "600 K": 9.3, "900 K": 8.7}, "doping_at_that_power_factor_per_cm3": {"300 K": 7e+20, "600 K": 1e+21, "900 K": 1e+21}, "seebeck_coefficient_at_that_power_factor_microvolt_per_K": {"300 K": 175, "600 K": 200, "900 K": 220}, "gap_of_these_bands_eV": 2.39}, "structure": {"cell": {"a": 11.827, "b": 5.728, "c": 17.767, "beta": 106.96}, "sites": [["Zn", "4e", 0, 0.2337, 0.25], ["C", "8f", 0.0428, 0.0763, 0.6201], ["C", "8f", 0.1518, 0.5098, 0.8852], ["C", "8f", 0.2268, 0.2239, 0.8329], ["N", "8f", 0.0213, 0.0634, 0.1627], ["N", "8f", 0.126, 0.4579, 0.3094], ["N", "8f", 0.1735, 0.3625, 0.7758], ["N", "8f", 0.2158, 0.3089, 0.9027], ["N", "8f", 0.2403, 0.3061, 0.0274], ["H", "8f", 0.1265, 0.3807, 0.4269], ["H", "8f", 0.2255, 0.4346, 0.1711], ["S", "8f", 0.0701, 0.2688, 0.5619]], "relaxed_in": "r²SCAN+rVV10", "starting_structure": "a measured one from the Crystallography Open Database"}, "ground_state": {"method": "r²SCAN+rVV10", "program": "dft", "energy_above_hull_meV_per_atom": 388, "magnetic_order": "none"}, "notes_on_the_results": {"notes": ["The holes are so heavy that they may hop rather than move in bands, which the calculation assumes.", "The bands are r²SCAN's, corrected by a fit to HSE06's own levels at 31 k-points. Near the edges the fit misses a point that is left out of it by about 2 meV, on average.", "The bands have a gap of 2.39 eV, against a gap of 1.51 eV in r²SCAN with spin–orbit coupling.", "The sums count the calculated bands' states within 1.2 eV of the band edges, with BoltzTraP2's limit on the Fermi function's argument (fd._FD_XMAX) set to 60. For the second set, our script finds the mean squared velocity at each energy in bins of 0.005 meV, on up to eight randomly shifted k-meshes.", "BoltzTraP2 interpolated the bands from 223 k-points that symmetry leaves distinct, and misses further points near the edges by about 2 meV. The crystal's lattice planes lie up to 17.0 Å apart, so each k-point near a band edge was put on a line of 16 across the zone, at right angles to those planes. As a check, the sums were repeated with lines of half as many, and with a Fourier series that is smoother from one line to the next, each time with other random shifts. That changes the given tables of Seebeck coefficients and conductivities by 4% or less, with a coefficient's size taken as at least 86 μV/K and at most 500. Any that it changes by over 5%, or doesn't give, is null, as is an axis's coefficient wherever its conductivity is. So is any mass or power factor that rests on one, or itself changes by over 10%, or whose best doping isn't settled.", "The highest power factor is sought among the dopings of 10¹⁷ to 10²¹ per cm³ that give the coefficient the carriers' own sign, and leave the Fermi level within 0.5 eV of the gap. At 600 and 900 K it is still rising at one of those limits."]}, "run_times": {"this_property": ["r²SCAN single point (46 atoms, 15 k-points): 19 s on 4 vCPUs (AMD EPYC).", "r²SCAN single point (46 atoms, 80 k-points): 17 s on 16 vCPUs (AMD EPYC).", "r²SCAN single point with band energies, 3 runs (46 atoms, 15 k-points): from 12 s (bands at 26 k-points) to 18 s (bands at 58 k-points) on 16 vCPUs (AMD EPYC), summing to 47 s.", "r²SCAN+SOC single point with band energies, 4 runs (46 atoms, 15 k-points): from 23 s (bands at 4 k-points) to 81 s (bands at 40 k-points) on 16 vCPUs (Intel Xeon), summing to 2.9 min.", "Gaussian-process model of a hybrid's correction to the bands, 3 runs: 1 to 2 s each on 4 vCPUs (AMD EPYC), summing to 4 s.", "HSE06+SOC single point with band energies, 5 runs (46 atoms, 9 k-points, light settings): from 67 s (bands at 5 k-points) to 2.1 min (bands at 6 k-points) on 32 vCPUs, summing to 8.4 min.", "r²SCAN+SOC single point with band energies, 3 runs (46 atoms, 15 k-points, bands at 64 k-points): 49 s to 3.5 min each on 16 vCPUs (Intel Xeon), summing to 7.2 min.", "BoltzTraP2, band interpolation and Boltzmann transport, 3 runs (46 atoms, 10 bands): from 7 s (115 irreducible k-points) to 22 s (223 irreducible k-points) on 4 vCPUs (AMD EPYC), summing to 45 s.", "Together these used 7.5 vCPU-hours."]}}